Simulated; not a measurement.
{"material": "amorphous Ge₃₂Sb₁₅Se₂₈Te₂₅", "nominal_atomic_percent": {"Ge": 32.0, "Sb": 15.0, "Se": 28.0, "Te": 25.0}, "how_its_cells_were_made": "A learned potential (a NEP) cooled 6 melts of about 100 atoms (starting temperature 1200 K) at 0.7 K/ps, under 0.3 GPa, and another, PET-MAD, annealed them. VASP, in r²SCAN+rVV10 without spin, then relaxed each glass's atoms and volume at 0 K. The melts were cooled under a load, which was chosen to bring six trial glasses near their measured densities. So fast a quench leaves more disorder than a real glass has, and the composition may really crystallise or unmix.", "cell": "Number 6 of 6. One cell's values scatter about the glass's.", "atoms_in_the_cell": {"Ge": 32, "Sb": 16, "Se": 28, "Te": 25}, "structure": {"method": "A learned potential's quench, last relaxed in r²SCAN+rVV10 by our DFT code.", "cubic_cell_side_angstrom": 14.506, "positions_angstrom": {"Ge": [[0.36, 5.36, 6.79], [8.81, 5.23, 3.87], [5.82, 9.79, 9.94], [11.42, 12.8, 9.08], [3.25, 4.2, 0.94], [4.48, 7.66, 7.21], [4.45, 13.8, 3.02], [2.03, 6.8, 3.39], [3.14, 7.51, 14.35], [0.91, 3.1, 8.08], [6.98, 13.29, 12.97], [10.84, 4.78, 6.63], [6.85, 8.81, 0.02], [13.27, 14.14, 7.81], [0.87, 9.29, 7.15], [14.01, 10.32, 8.94], [12.13, 4.73, 10.63], [1.92, 13.58, 0.68], [12.01, 14.03, 14.23], [6.36, 2.75, 10.55], [9.03, 2.64, 13.55], [8.37, 4.03, 7.19], [9.87, 6.32, 13.5], [1.14, 3.8, 11.94], [7.34, 13.1, 5.24], [11.23, 11.57, 5.18], [8.4, 10.95, 2.29], [11.55, 9.41, 11.54], [4.71, 9.11, 13.25], [5.11, 1.45, 6.01], [0.69, 14.11, 12.12], [8.8, 13.49, 11.11]], "Sb": [[0.0, 10.29, 3.33], [2.83, 10.82, 3.85], [2.03, 11.61, 6.49], [12.13, 3.68, 2.72], [6.69, 3.7, 14.47], [13.71, 7.12, 14.39], [6.33, 7.89, 3.89], [14.38, 2.58, 14.08], [10.11, 8.3, 0.87], [3.14, 11.19, 12.63], [1.81, 2.48, 4.03], [8.91, 3.47, 10.97], [9.1, 8.33, 7.8], [2.58, 2.42, 10.08], [10.18, 14.39, 2.93], [8.66, 1.12, 7.86]], "Se": [[4.77, 13.44, 5.51], [0.2, 12.46, 14.02], [3.74, 8.45, 4.91], [4.01, 12.49, 0.22], [5.48, 2.13, 12.72], [9.97, 1.05, 10.51], [4.64, 8.08, 11.08], [10.34, 6.59, 5.12], [5.86, 9.78, 2.1], [1.82, 13.62, 3.04], [8.16, 9.5, 10.09], [14.39, 5.63, 11.15], [12.15, 9.45, 14.01], [9.62, 3.09, 3.26], [1.2, 8.74, 0.47], [2.17, 1.27, 14.21], [6.35, 0.8, 9.17], [11.12, 11.98, 2.6], [4.84, 10.05, 7.82], [7.53, 1.12, 5.36], [13.04, 0.9, 12.41], [9.55, 0.43, 14.21], [8.05, 6.4, 1.98], [6.98, 4.78, 5.27], [4.14, 6.47, 1.8], [11.73, 10.54, 8.26], [10.87, 6.84, 11.42], [7.48, 13.24, 2.72]], "Te": [[14.22, 9.18, 11.2], [4.56, 2.05, 3.31], [1.76, 1.11, 6.51], [12.92, 0.94, 2.12], [0.65, 4.9, 1.63], [10.91, 14.24, 5.69], [8.77, 12.71, 8.49], [13.96, 12.35, 5.25], [12.22, 7.07, 2.3], [11.16, 12.38, 11.73], [11.14, 4.11, 14.16], [7.72, 6.07, 8.72], [12.83, 3.36, 5.51], [13.95, 8.26, 5.2], [4.56, 4.3, 9.38], [5.26, 12.19, 10.98], [2.71, 4.86, 5.25], [0.43, 12.75, 9.53], [13.18, 2.04, 9.03], [7.38, 5.75, 12.65], [12.17, 6.25, 8.33], [8.29, 11.05, 13.88], [2.0, 7.31, 8.39], [3.22, 5.27, 12.89], [7.93, 9.7, 5.41]]}}, "density": {"method": "The volume that VASP's r²SCAN+rVV10 gave after the learned potential's quench.", "known_error": "It was about 4% under the measured density in 32 chalcogenide glasses and films.", "g_per_cm3": 5.26}, "thermal_conductivity": {"method": "Calculated by the harmonic theory of Allen and Feldman, in r²SCAN+rVV10 without spin, by our plane-wave PAW DFT code. That relaxed the cell's atoms again at its volume, to 0.003 eV/Å, and found its force constants by perturbation theory, at 300 eV and Γ. They were interpolated to 4×4×4 wavevectors, with the long-ranged forces of the Born charges. A mode's diffusivity sums its couplings to the others by the heat flux, and we gave that sum's delta function a Gaussian's standard deviation of 0.34 meV, which is four spacings of the lower half of the modes. The modes have Bose–Einstein statistics, and the structure is frozen at every temperature. Anharmonicity, the long free paths of sound waves, any electrons' heat and a film's interfaces are left out.", "known_error": "It usually reads low, and it failed its check on changes. For about 35 chalcogenide glasses and films at room temperature, it gave a median of about 0.75 of the measured value, and 0.6 to 1.15 for eight in ten. Most bulk selenides read about 0.7, as did Ge₂Sb₂Te₅, the best-measured film, while one laboratory's films and two Te-rich glasses mostly read high. It followed the changes among bulk Ge–Ga–Se glasses, but among like tellurides it did worse than assuming none. Other temperatures are unchecked, and many such glasses soften or crystallise below 600 K.", "at_300_k_w_per_m_k": 0.168, "along_x_y_and_z_at_300_k_w_per_m_k": [0.157, 0.159, 0.188], "by_temperature_w_per_m_k": {"100 K": 0.154, "150 K": 0.162, "200 K": 0.165, "250 K": 0.167, "300 K": 0.168, "400 K": 0.169, "500 K": 0.169, "600 K": 0.169}}, "dielectric_response": {"method": "Perturbation theory in r²SCAN+rVV10 by our DFT code, on one shifted k-point, with the ions' part from the harmonic modes at Γ. One soft mode can dominate that part in a cell.", "known_error": "These weren't checked against measurements, and defect levels in a quenched cell's gap can inflate them. In 99 chalcogenide cells the electronic constant was a median 6% above that of a method in VASP, and the static one 9%. In this cell, the program warned that the k-points may be too few for this response.", "electronic_dielectric_constant": 14.3, "static_dielectric_constant": 35.9, "mean_born_charges_e": {"Ge": 2.21, "Sb": 2.57, "Se": -2.27, "Te": -1.93}}, "run_times": ["r²SCAN+rVV10 relaxation, perturbation theory with a field and Allen–Feldman sums in our DFT code (101 atoms): 1,110 s on 16 vCPUs (AMD EPYC)."]}